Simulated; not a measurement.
{"layers_of": "NH3", "formula": "H3N", "series": "Only the coverage changes.", "face": "NiAl(100)", "about": "Part of a network of reactions for the thermal atomic layer deposition of NiAl on itself. The slab was cut from the crystal at rev-vdW-DF2's lattice (a = 2.881 Å), and is 8.6 Å thick, with its lowest 57% of atoms held and Al outermost. In rev-vdW-DF2 its surface energy is 26% above that of the lowest face that was tried, (110), at chemical potentials midway between those of the film's equilibria with its two neighbouring solids. In rev-vdW-DF2's tests of this slab with Cl, CO and an adatom, a finer k-mesh than the energies' moved an energy of adsorption by up to 0.02 eV (1.4%), a wider cell (where the site was the same) by 0.007 eV (0.4%), and more held layers by 0.03 eV (1.9%), where the percentages are of those energies' mean size.", "method": "Plane-wave PAW DFT in our DFT code. rev-vdW-DF2 made the structures and vibrations, from starts that learned potentials proposed, and r²SCAN+rVV10, optB88-vdW and RPBE are single points on those structures. optB88-vdW is close kin to rev-vdW-DF2, so their agreement shows little. RPBE has no dispersion, so it binds large fragments too weakly, to the slab and to each other. A star marks what is adsorbed. Energies are electronic, with no zero-point energy unless they say so. PET-MAD ran with D3 dispersion. The slab is Al48Ni36, with its lowest 48 atoms held, in a cell of 1.00 nm² by 25 Å, with a dipole correction. Its k-mesh is 2×2 shifted for structures and 3×3 shifted for energies, which are extrapolated from a Gaussian smearing of 0.2 eV. Each energy had a search for lower electronic states. rev-vdW-DF2's also tested for a magnet, and the other methods have spin only where it found one. Each layer is the lowest that was found with every copy whole and touching the slab, and with no atom of the slab over about 1.8 Å from its site. It has to repeat with the cell, so an order that doesn't fit is missed. Copies may not come within bonding distance, of about 1.25 single bonds, except by metal, Si or B atoms, or as bare P. Nothing here tests a layer against breaking up, or against a compound of the film.", "known_errors": ["Against 9 binding energies of H, O and small molecules on Ru, Rh and Ir, derived from measurements, the mean absolute error was 0.33 eV (29% of the mean size) in rev-vdW-DF2, 0.49 (43%) in r²SCAN+rVV10, 0.33 (29%) in optB88-vdW and 0.29 (25%) in RPBE. In rev-vdW-DF2, all of them were too strong. RPBE's error is mostly that of NH₃ and two alkanes, which it binds too weakly or not at all. In rev-vdW-DF2, 7 differences between them of over 0.2 eV (0.61 on average) were 25% off, and 100% had the right sign. So rev-vdW-DF2 missed our pass mark (0.2 eV and 25%, with differences under 50% off and 85% right in sign). Trends between faces are barely tested. No measured case had a halogen, a precursor or a large ligand, or was on Mo or a compound.", "Against the 7 densest layers seen in vacuum on Ru and Rh, the mean absolute error was 0.10 of a layer (17% of the mean size) in rev-vdW-DF2, 0.14 (23%) in r²SCAN+rVV10, 0.10 (17%) in optB88-vdW and 0.08 (14%) in RPBE. Ours end where one more molecule binds by under 30 kT, partly at assumed temperatures, and Cl's and Br's were 56% and 31% too dense in rev-vdW-DF2, though slow sticking may limit the measured ones. Against 2 measured falls of binding with coverage on Ru, the mean absolute error was 0.18 eV (41% of the mean size) in rev-vdW-DF2, 0.15 (34%) in r²SCAN+rVV10, 0.18 (40%) in optB88-vdW and 0.07 (16%) in RPBE. So rev-vdW-DF2 met our pass mark (20% in the layers, and 0.2 eV and 50% in the falls). No measured case was of a large ligand, or on Mo or a compound.", "For 42 random fragments and faces, a search twice as long from another seed differed by 0.010 eV a copy on average over 216 counts (4% of their mean change with coverage), and 0.24 at worst, where no atom of the slab had moved by over 0.8 Å. Where one had, it was 0.037 eV a copy on average over 69 counts (11% of their mean change with coverage), and 0.23 at worst.", "In 54 random cases with no spin in the narrower cells, VASP's r²SCAN+rVV10 gave the changes in a copy's mean energy with coverage within 0.011 eV of this program's on average (2.4% of their mean size), and 0.05 eV at worst."], "search": "At each count the learned potential PET-MAD began 80 to 96 relaxations, of ordered and random arrangements and of changes to the lowest. Another learned potential also ranked the lowest, with short anneals. DFT relaxed up to 4 of each count, and a lower one may exist.", "reaction": "NH3(g) → NH3*", "how_to_read": "A further copy's energy is the mean for those added since the row before. Structures have z from the clean slab's highest atom, and leave out H. Distances between copies leave out H. Only the last listed copy vibrates, with everything else still, and it needn't be a typical one.", "clean_face_in_rev-vdW-DF2": {"sides_Å": [[10.39, 0.0], [-3.99, 9.59]], "repeats_of_its_smallest_cell": 12, "work_function_eV": 4.22, "highest_atoms_Å": "Ni 2.40 8.79 -1.36; Ni 4.79 7.19 -1.37; Ni 7.19 5.59 -1.36; Ni -1.60 7.99 -1.37; Ni 0.80 6.39 -1.37; Ni 3.20 4.79 -1.37; Ni 5.59 3.20 -1.37; Ni 7.99 1.60 -1.36; Ni -0.80 4.00 -1.36; Ni 1.60 2.40 -1.36; Ni 3.99 0.80 -1.37; Ni 0.00 0.00 -1.37; Al 2.80 6.79 0.00; Al 5.19 5.19 0.00; Al 7.59 3.59 0.00; Al -1.20 5.99 0.00; Al 1.20 4.40 0.00; Al 3.60 2.80 0.00; Al 5.99 1.20 0.00; Al 4.39 9.19 0.00; Al -0.40 2.00 0.00; Al 2.00 0.40 0.00; Al 0.40 8.39 0.00; Al 6.79 7.59 0.00"}, "layers": [{"copies": 1, "per_nm²": 1.0, "each_further_copy_eV": {"rev-vdW-DF2": -1.3, "r²SCAN+rVV10": -1.43, "optB88-vdW": -1.3, "RPBE": -0.91, "range": "0.52 eV, 42% of their mean size (0.13 eV without RPBE)", "signs": "agree"}, "in_rev-vdW-DF2": {"copies_by_their_bonds": {"N to 1 Al": 1}, "bonds_to_the_slab_Å": {"N–Al": "2.04"}, "mean_bader_charge_e": -0.1, "work_function_eV": 3.56, "largest_move_of_a_slab_atom_Å": 0.07, "the_last_copy's_wavenumbers_cm-1": "67 114 123 348 628 632 1219 1551 1561 3251 3359 3364", "structure_Å": "N -1.23 6.02 2.07"}}, {"copies": 2, "per_nm²": 2.0, "each_further_copy_eV": {"rev-vdW-DF2": -1.25, "r²SCAN+rVV10": -1.4, "optB88-vdW": -1.24, "RPBE": -0.83, "range": "0.57 eV, 48% of their mean size (0.16 eV without RPBE)", "signs": "agree"}, "mean_of_all_copies_eV": {"rev-vdW-DF2": -1.28, "r²SCAN+rVV10": -1.41, "optB88-vdW": -1.27, "RPBE": -0.87}, "in_rev-vdW-DF2": {"copies_by_their_bonds": {"N to 1 Al": 2}, "bonds_to_the_slab_Å": {"N–Al": "2.03"}, "to_the_nearest_other_copy_Å": "5.99", "mean_bader_charge_e": -0.12, "work_function_eV": 3.08, "largest_move_of_a_slab_atom_Å": 0.08, "the_last_copy's_wavenumbers_cm-1": "96 117 137 352 635 641 1202 1543 1555 3233 3340 3347", "structure_Å": "N 5.09 5.25 2.04; N -0.31 1.93 2.04"}}, {"copies": 3, "per_nm²": 3.0, "each_further_copy_eV": {"rev-vdW-DF2": -1.16, "r²SCAN+rVV10": -1.3, "optB88-vdW": -1.15, "RPBE": -0.73, "range": "0.57 eV, 53% of their mean size (0.15 eV without RPBE)", "signs": "agree"}, "mean_of_all_copies_eV": {"rev-vdW-DF2": -1.24, "r²SCAN+rVV10": -1.38, "optB88-vdW": -1.23, "RPBE": -0.82}, "in_rev-vdW-DF2": {"copies_by_their_bonds": {"N to 1 Al": 3}, "bonds_to_the_slab_Å": {"N–Al": "2.04"}, "to_the_nearest_other_copy_Å": "5.74 to 5.75", "mean_bader_charge_e": -0.14, "work_function_eV": 2.7, "largest_move_of_a_slab_atom_Å": 0.11, "the_last_copy's_wavenumbers_cm-1": "71 115 125 350 638 640 1192 1535 1550 3223 3336 3341", "structure_Å": "N 3.64 2.83 2.02; N -1.18 6.04 2.02; N 4.43 9.23 2.02"}}, {"copies": 4, "per_nm²": 4.0, "each_further_copy_eV": {"rev-vdW-DF2": -1.02, "r²SCAN+rVV10": -1.07, "optB88-vdW": -1.02, "RPBE": -0.55, "range": "0.52 eV, 57% of their mean size (0.05 eV without RPBE)", "signs": "agree"}, "mean_of_all_copies_eV": {"rev-vdW-DF2": -1.18, "r²SCAN+rVV10": -1.3, "optB88-vdW": -1.18, "RPBE": -0.75}, "in_rev-vdW-DF2": {"copies_by_their_bonds": {"N to 1 Al": 4}, "bonds_to_the_slab_Å": {"N–Al": "2.03 to 2.04"}, "to_the_nearest_other_copy_Å": "4.37", "mean_bader_charge_e": -0.19, "work_function_eV": 2.56, "largest_move_of_a_slab_atom_Å": 0.12, "the_last_copy's_wavenumbers_cm-1": "122 123 182 348 635 640 1166 1524 1545 3172 3285 3323", "structure_Å": "N -1.00 5.86 2.02; N 4.20 9.32 2.02; N 5.09 5.03 2.01; N 2.10 0.56 2.01"}}, {"copies": 5, "per_nm²": 5.0, "each_further_copy_eV": {"rev-vdW-DF2": -0.56, "r²SCAN+rVV10": -0.61, "optB88-vdW": -0.57, "RPBE": -0.01, "range": "0.60 eV, 137% of their mean size (0.05 eV without RPBE)", "signs": "too near zero to tell"}, "mean_of_all_copies_eV": {"rev-vdW-DF2": -1.06, "r²SCAN+rVV10": -1.16, "optB88-vdW": -1.06, "RPBE": -0.6}, "in_rev-vdW-DF2": {"copies_by_their_bonds": {"N to 1 Al": 5}, "bonds_to_the_slab_Å": {"N–Al": "2.03 to 2.06"}, "to_the_nearest_other_copy_Å": "3.10 to 4.27", "mean_bader_charge_e": -0.22, "work_function_eV": 2.46, "largest_move_of_a_slab_atom_Å": 0.12, "the_last_copy's_wavenumbers_cm-1": "111 121 197 341 612 634 1151 1498 1548 3106 3257 3325", "structure_Å": "N 4.46 9.15 2.01; N -1.04 5.89 1.99; N 5.12 5.20 2.02; N 5.86 1.28 2.00; N 1.97 0.46 2.02"}}, {"copies": 6, "per_nm²": 6.0, "each_further_copy_eV": {"rev-vdW-DF2": -0.66, "r²SCAN+rVV10": -0.72, "optB88-vdW": -0.66, "RPBE": -0.09, "range": "0.63 eV, 118% of their mean size (0.06 eV without RPBE)", "signs": "agree"}, "mean_of_all_copies_eV": {"rev-vdW-DF2": -0.99, "r²SCAN+rVV10": -1.09, "optB88-vdW": -0.99, "RPBE": -0.52}, "in_rev-vdW-DF2": {"copies_by_their_bonds": {"N to 1 Al": 6}, "bonds_to_the_slab_Å": {"N–Al": "2.04 to 2.06"}, "to_the_nearest_other_copy_Å": "3.10 to 3.93", "mean_bader_charge_e": -0.25, "work_function_eV": 2.38, "largest_move_of_a_slab_atom_Å": 0.1, "the_last_copy's_wavenumbers_cm-1": "128 174 306 324 617 619 1137 1502 1562 3070 3193 3273", "structure_Å": "N 4.48 9.13 1.98; N -1.28 6.05 1.98; N 5.25 5.28 2.02; N 5.89 1.27 1.98; N 1.93 0.31 2.02; N 1.30 4.33 1.98"}}, {"copies": 7, "per_nm²": 7.0, "each_further_copy_eV": {"rev-vdW-DF2": -0.25, "r²SCAN+rVV10": -0.31, "optB88-vdW": -0.27, "RPBE": 0.37, "range": "0.68 eV, 227% of their mean size (0.06 eV without RPBE)", "signs": "differ, but only by RPBE's"}, "mean_of_all_copies_eV": {"rev-vdW-DF2": -0.89, "r²SCAN+rVV10": -0.98, "optB88-vdW": -0.89, "RPBE": -0.39}, "in_rev-vdW-DF2": {"copies_by_their_bonds": {"N to 1 Al": 7}, "bonds_to_the_slab_Å": {"N–Al": "2.04 to 2.09"}, "to_the_nearest_other_copy_Å": "3.13 to 3.89", "mean_bader_charge_e": -0.27, "work_function_eV": 2.35, "largest_move_of_a_slab_atom_Å": 0.14, "the_last_copy's_wavenumbers_cm-1": "136 183 321 321 614 621 1137 1488 1568 3021 3143 3264", "structure_Å": "N 1.88 0.47 2.01; N 4.97 5.34 2.00; N 5.76 0.96 1.98; N 4.52 9.05 1.99; N -1.06 6.30 1.98; N 7.59 3.60 2.00; N 1.37 4.33 1.99"}}, {"copies": 8, "per_nm²": 8.0, "each_further_copy_eV": {"rev-vdW-DF2": 0.04, "r²SCAN+rVV10": 0.0, "optB88-vdW": 0.02, "RPBE": 0.69, "range": "0.69 eV, 368% of their mean size (0.04 eV without RPBE)", "signs": "too near zero to tell"}, "mean_of_all_copies_eV": {"rev-vdW-DF2": -0.77, "r²SCAN+rVV10": -0.85, "optB88-vdW": -0.77, "RPBE": -0.26}, "in_rev-vdW-DF2": {"copies_by_their_bonds": {"N to 1 Al": 8}, "bonds_to_the_slab_Å": {"N–Al": "2.04 to 2.10"}, "to_the_nearest_other_copy_Å": "3.13 to 3.61", "mean_bader_charge_e": -0.3, "work_function_eV": 2.27, "largest_move_of_a_slab_atom_Å": 0.09, "the_last_copy's_wavenumbers_cm-1": "120 142 234 311 521 601 1124 1512 1529 2935 3325 3373", "structure_Å": "N 2.56 6.92 1.99; N 7.78 3.44 1.99; N 4.76 9.29 1.99; N -1.23 6.36 1.99; N 1.20 4.04 1.99; N 5.68 1.06 1.99; N 2.12 0.45 1.98; N 5.17 5.16 1.99"}}], "denser_layers": "With 9 copies DFT's relaxations left no such layer: a copy rose out of contact with the slab (2 starts). So the last row is where the search ended, and a real layer may saturate before or after it.", "whether_the_methods_agree_on_further_copies": {"margin_eV": 0.05, "on_each_member's_sign": {"agree": 5, "disagree": 1, "too_close_to_tell": 2}, "on_each_pair's_order": {"agree": 27, "disagree": 0, "too_close_to_tell": 1}}, "at_equilibrium": {"about": "Which of these counts, or none, has the lowest free energy under 10 Pa of NH3 as an ideal gas. Every copy is given the last one's harmonic vibrations, or the nearest row's where that copy isn't bound as most are, with modes under 50 cm⁻¹ raised to that. The entropy of their arrangement is left out, so it's rough, and it says nothing of how fast the layer forms, or of whether it reacts instead.", "°C": [200, 300, 400], "copies": {"rev-vdW-DF2": [3, 0, 0], "r²SCAN+rVV10": [3, 1, 0], "optB88-vdW": [3, 0, 0], "RPBE": [0, 0, 0]}, "the_next_lowest_in_rev-vdW-DF2": ["2, at +0.07 eV a cell", "1, at +0.05 eV a cell", "1, at +0.27 eV a cell"]}, "run_times": ["a search for a fragment's layers with the learned potential PET-MAD (132 atoms): 2,582 s on 16 vCPUs (AMD EPYC).", "anneals by molecular dynamics, and relaxations with a learned potential, and not DFT, 9 runs (88 to 120 atoms): 96 to 154 s each on one shared H100.", "relaxations with a learned potential, and not DFT, 9 runs (88 to 120 atoms): 1 to 3 s each on one shared H100.", "rev-vdW-DF2 relaxation of a slab in our DFT code, 33 runs (84 to 120 atoms): 33 to 502 s each on 16 vCPUs (AMD EPYC, Intel Xeon).", "rev-vdW-DF2 single point on a slab in our DFT code, with a search for lower electronic states, 10 runs (84 to 116 atoms): 25 to 606 s each on 16 vCPUs (AMD EPYC, Intel Xeon).", "r²SCAN+rVV10 single point on a slab in our DFT code, with a search for lower electronic states, 9 runs (84 to 116 atoms): 118 to 358 s each on 16 vCPUs (AMD EPYC, Intel Xeon).", "optB88-vdW single point on a slab in our DFT code, with a search for lower electronic states, 9 runs (84 to 116 atoms): 37 to 158 s each on 16 vCPUs (AMD EPYC, Intel Xeon).", "RPBE single point on a slab in our DFT code, with a search for lower electronic states, 9 runs (84 to 116 atoms): 27 to 69 s each on 16 vCPUs (AMD EPYC, Intel Xeon).", "rev-vdW-DF2 force constants of an adsorbate by finite differences in our DFT code, 8 runs (88 to 116 atoms): 287 to 752 s each on 16 vCPUs (AMD EPYC, Intel Xeon)."]}